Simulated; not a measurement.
{"formula": "SbAs3Se6", "space_group": "P2_1/m", "property": "surface energy and band edges", "of": {"face": "(1 0 -1)", "terminations": ["Se, with Sb at 0.41 Å, Se at 1.78 Å and AsSe at 2.97 Å beneath it as cut", "Se, with As at 0.84 Å, Se at 1.79 Å and As at 2.58 Å beneath it as cut"]}, "method": {"name": "r²SCAN+rVV10 on a slab, with HSE06 for the band edges that are marked so", "program": "dft", "known_error": "In our tests on ten faces, ionisation energies were on average 0.4 eV off in HSE06 and 0.8 in r²SCAN, and up to 1.1 and 1.7 too low (MgO), and seven faces' affinities 0.3 and 0.4 eV off on average, and up to 0.9 and 1.2; the surface energy is untested."}, "notes": ["The band edges are the crystal's own, and leave out the face's states in the gap, which either side may hold.", "Layers, chains or molecules can stay where the learned potential left them, with forces under the limit, so the outer atoms' moves are unsure.", "The cut isn't flat, but goes round some atoms.", "The cut breaks only long contacts, 3.7 Sb–Se (3.22 Å) per nm², for the two new faces together.", "The slab's two sides differ, so its energy and stress are their means, and any pair of numbers is in the order of the terminations.", "The slab is bare and stoichiometric. A learned potential (PET-OMat) chose its cut and starting positions, from which r²SCAN+rVV10 relaxed it, with its middle held. A reconstruction may have been missed.", "The values leave out spin–orbit coupling.", "The remaining notes are on the crystal's structure and ground state.", "Without spin–orbit coupling, a narrow gap in r²SCAN+rVV10 of a compound of Sb, Te, Hg or Tl can be too wide as well as too narrow."], "values": {"mean_surface_energy_J_per_m2": 0.26, "ionisation_energy_eV": [4.99, 5.17], "electron_affinity_eV": [4.37, 4.54], "ionisation_energy_hse06_eV": [5.16, 5.33], "electron_affinity_hse06_eV": [4.21, 4.38], "empty_surface_states_below_conduction_bottom_eV": 0.13, "mean_tensile_surface_stress_averaged_over_directions_N_per_m": 0.4, "outer_atoms_move_out_from_slab_middle_A": [{"Se": 0.01}, {"Se": -0.11}]}, "structure": {"cell": {"a": 11.642, "b": 3.809, "c": 12.126, "beta": 107.32}, "sites": [["Sb", "2e", 0.1679, 0.25, 0.4781], ["As", "2e", 0.3645, 0.25, 0.947], ["As", "2e", 0.5882, 0.25, 0.6299], ["As", "2e", 0.9143, 0.25, 0.1488], ["Se", "2e", 0.14, 0.25, 0.9928], ["Se", "2e", 0.2532, 0.25, 0.2959], ["Se", "2e", 0.5602, 0.25, 0.8944], ["Se", "2e", 0.6041, 0.25, 0.437], ["Se", "2e", 0.7385, 0.25, 0.2149], ["Se", "2e", 0.984, 0.25, 0.6312]], "relaxed_in": "r²SCAN+rVV10", "starting_structure": "a calculated one from the Alexandria database", "slab": {"atoms": 60, "thickness_A": 28.7, "surface_cell": {"a": 3.81, "b": 14.09, "gamma": 90.0}}}, "ground_state": {"method": "r²SCAN+rVV10", "program": "dft", "energy_above_hull_meV_per_atom": 27, "magnetic_order": "none"}, "run_times": {"this_property": ["The learned potential PET-OMat, first guess at the structure, which DFT may not use (20 atoms): 8 s on 4 vCPUs (Intel Xeon).", "The learned potential PET-OMat, screening and relaxations of candidate slabs, 3 runs (at most 128 atoms): from 98 s (1 face) to 9.5 min (12 faces) on 16 vCPUs, summing to 13 min.", "r²SCAN+rVV10 single point, 9 runs (cell with vacuum): from 7 s (40 atoms, 5 k-points) to 1.9 min (60 atoms, 16 k-points) on 16 vCPUs, summing to 7.8 min.", "r²SCAN+rVV10 single point, 5 runs (20 atoms): from 25 s (72 k-points) to 82 s (64 k-points) on 4 vCPUs, summing to 4.4 min.", "r²SCAN+rVV10 relaxation in a fixed cell (20 atoms, 12 k-points, cell with vacuum, 8 steps): 2.8 min on 4 vCPUs (Intel Xeon Platinum 8488C).", "r²SCAN+rVV10 relaxation in a fixed cell, 5 runs (cell with vacuum): from 49 s (40 atoms, 6 k-points, 8 steps) to 5.3 min (40 atoms, 12 k-points, 9 steps) on 16 vCPUs (Intel Xeon), summing to 12 min.", "r²SCAN+rVV10 single point with band energies, 5 runs: from 6 s (20 atoms, 42 k-points, bands at 1 k-point) to 2.8 min (60 atoms, 16 k-points, bands at 21 k-points, cell with vacuum) on 16 vCPUs, summing to 5.8 min.", "HSE06 single point with band energies (20 atoms, 36 k-points, bands at 5 k-points): 29 s on 32 vCPUs (AMD EPYC).", "HSE06 single point, 3 runs (cell with vacuum): from 93 s (40 atoms, 5 k-points) to 6.2 min (40 atoms, 10 k-points) on 16 vCPUs (Intel Xeon), summing to 10 min.", "Together these used 14 vCPU-hours.", "These runs were for 3 cuts of its faces together."]}}